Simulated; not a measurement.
{"formula": "DyRuAsO", "space_group": "P4/nmm", "property": "optical response and colour of a metal", "method": {"name": "r²SCAN", "program": "our DFT code", "known_error": "In our tests on 21 metals, its reflectance near 633 nm missed the measured one by 4 percentage points in the median, but by 19 to 28 in copper, TiN and AuAl₂, and in an earlier test by 38 in VN."}, "notes": ["The spectrum is that of independent particles, without local fields or spin–orbit coupling. The free electrons' damping isn't calculated, but taken as 0.1 eV. The transitions between bands are smeared by 0.1 eV, and their lifetimes, which would smooth peaks and dips, are left out.", "A reflectance is a flat surface's at normal incidence, and the colour is that of its mirror reflection in daylight. They and ε are means over polarisations. The film is free-standing and has that mean ε, and the sunlight is AM1.5G. The sphere is far smaller than the wavelength, and a value for a range is a mean over photon energy.", "The 4f electrons of Dy are held in the core, so every transition from or to them is missing.", "The lowest plasmon is taken as the first energy at which ε₁ rises through zero with an ε₂ under 2, or under 5 if that zero is sharp. The strongest peak of energy loss can lie far higher. Over 8 eV ε₁ often grazes zero, so the plasmon can be many eV wide, and another zero could have counted. Its energy hasn't been tested against measurement.", "The remaining notes are on the crystal's structure and ground state.", "Dy is calculated as trivalent, with its 4f electrons held in the core, so their moment and levels are left out. Its PAW file is pslibrary's, regenerated with an added f projector that was set by agreement with VASP."], "structure": {"origin_choice": 2, "cell": {"a": 4.015, "c": 8.055}, "sites": [["Dy", "2c", 0.25, 0.25, 0.3708], ["Ru", "2a", 0.75, 0.25, 0], ["As", "2c", 0.25, 0.25, 0.8343], ["O", "2b", 0.75, 0.25, 0.5]], "relaxed_in": "r²SCAN", "starting_structure": "a measured one from the Crystallography Open Database"}, "values": {"unscreened_plasma_energy_of_free_electrons_eV": 2.83, "least_unscreened_plasma_energy_over_polarisations_eV": 0.42, "polarisation_of_plasmon_and_onset": "across c", "lowest_plasmon_eV": 17.0, "interband_onset_eV": null, "reflectance_percent": {"450 nm": 41, "550 nm": 48, "633 nm": 44, "650 nm": 43}, "permittivity_at_633_nm": {"ε1": 17, "ε2": 13}, "interband_ε2": {"0.5 eV": 4.4, "0.75 eV": 4.8, "1 eV": 4.7, "1.25 eV": 4.9, "1.5 eV": 4.4, "2 eV": 14, "3 eV": 10, "5 eV": 5.3}, "colour_CIELAB": {"L*": 74, "a*": -5, "b*": 6, "C*": 7}, "sunlight_absorbed_by_an_opaque_piece_percent": 60, "daylight_through_a_10_nm_film_percent": 25, "width_of_hyperbolic_range_eV": 0.35, "absorption_of_a_small_sphere_in_water_um2_per_um3": {"400 to 700 nm": 13, "700 to 1350 nm": 3.8}, "mean_interband_ε2_from_800_to_2500_nm": 4.7}, "ground_state": {"method": "r²SCAN", "program": "our DFT code", "energy_above_hull_meV_per_atom": 0, "magnetic_order_without_4f_moments": "none"}, "notes_on_the_results": {"notes": ["The free electrons' plasma energy is 2.83 eV (3.5 across c and 0.4 along c). The plasmon is given for light polarised across c, where the crystal conducts best. That polarisation's ε₁ first rises through zero at 0.87 eV, but with an ε₂ of 9.0 that is too damped to count as a plasmon. The lowest zero that is sharp, or has little loss, is the plasmon at 17.00 eV.", "Up to 8 eV, the mean ε₂ of the transitions between bands has local peaks of 19 at 2.2 eV and 9.6 at 5.8 eV. For light polarised across c, the ε₂ of the transitions between bands is already over 1 at 0.3 eV, the lowest energy that is looked at, so no onset is given. A clear window, in which it stays under 1 just above the plasmon, is looked for only where the plasmon lies under 5 eV.", "At 633 nm, depending on the polarisation, it reflects 46% across c and 39% along c, a contrast of 7 points.", "Between 0.5 and 5 eV, a small sphere of it in water absorbs with its most prominent peak at 3.92 eV, where its cross-section for each volume is 49 μm² per μm³ and ε is −1.4 + 5.1i for the polarisation that absorbs most. The sphere's plasmon needs ε₁ near −3.5 and a small ε₂.", "From 0.3 eV, the lowest energy that is looked at, to 0.65 eV the crystal is hyperbolic: ε₁ is negative for one polarisation and positive for another, and in both larger in size than ε₂. The loss matters least at 0.48 eV, where ε is −38 + 18i across c and 9.5 + 0.38i along c. Its upper end is set by the negative ε₁, and just beyond it ε is −10 + 11i across c."]}, "run_times": {"this_property": ["Our DFT code, r²SCAN single point with independent-particle optics (8 atoms, 486 k-points, 110 bands, k·p interpolation between the k-points): 60 s on 4 vCPUs (AMD EPYC)."]}}